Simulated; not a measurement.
{"formula": "Ba9In4N", "space_group": "I4/m", "property": "surface energy and work function", "of": {"face": "(1 0 0)", "terminations": ["half a plane of Ba, with BaIn at 0.32 Å beneath it as cut", "half a plane of Ba, with BaN at 1.27 Å beneath it as cut"]}, "method": {"name": "r²SCAN on a slab", "program": "dft"}, "notes": ["The cut leaves half of one plane on each side, and a face that ends in a whole plane can have very different values.", "The slab's two sides differ, so its energy and stress are their means, and any pair of numbers is in the order of the terminations.", "The slab is bare and stoichiometric. A learned potential (PET-OMat) chose its cut and starting positions, from which r²SCAN relaxed it, with its middle held."], "caution": "Some of these results are doubtful; see the notes after them.", "structure": {"cell": {"a": 14.096, "c": 5.958}, "sites": [["Ba", "2a", 0, 0, 0], ["Ba", "8h", 0.1126, 0.3614, 0], ["Ba", "8h", 0.3331, 0.5898, 0], ["In", "8h", 0.1123, 0.7583, 0], ["N", "2b", 0, 0, 0.5]], "relaxed_in": "r²SCAN", "starting_structure": "a calculated one, made by putting other elements into a structure from the Materials Project or the Crystallography Open Database and relaxing it with the learned potential PET-OMat", "slab": {"atoms": 56, "thickness_A": 14.1, "surface_cell": {"a": 11.92, "b": 14.1, "gamma": 90.0}}}, "values": {"mean_surface_energy_J_per_m2": null, "work_function_eV": null}, "ground_state": {"method": "r²SCAN", "program": "dft", "energy_above_hull_meV_per_atom": 18, "magnetic_order": "antiferromagnetic"}, "notes_on_the_results": {"notes": ["Those differ slightly, which adds to the error of any difference between the runs, and can by itself fail a check.", "More than 3.5 Å below the face, neighbouring atoms move 0.9 Å against each other as the slab relaxes, so it may no longer be a piece of this crystal. So its figures are unreliable, and none is given as a value.", "The cut breaks 14.3 Ba–Ba (3.78 to 4.64 Å), 6.5 Ba–In (3.59 to 3.92 Å) and 1.8 Ba–N (2.67 Å) bonds per nm², besides 3.6 Ba–In (4.26 Å) contacts, for the two new faces together.", "The remaining notes are on the crystal's structure and ground state.", "DFT often gives a metal weak moments that the real one lacks, so this one's may not be real."], "on_the_method": {"known_error": "None applies, since it gives no value."}}, "run_times": {"this_property": ["The learned potential PET-OMat, first guess at the structure, which DFT may not use (14 atoms): 11 s on 4 vCPUs (AMD EPYC).", "The learned potential PET-OMat, screening and relaxations of candidate slabs, 4 runs: from 55 s (at most 96 atoms, 1 face) to 7.1 min (at most 96 atoms, 15 faces) on 16 vCPUs (AMD EPYC), summing to 11 min.", "r²SCAN relaxation in a fixed cell, 5 runs (spin-polarised, cell with vacuum): from 4.6 min (28 atoms, 21 k-points, 7 steps) to 32 min (56 atoms, 12 k-points, 7 steps) on 16 vCPUs, summing to 64 min.", "r²SCAN single point, 11 runs (spin-polarised): from 3.0 min (28 atoms, 200 k-points) to 43 min (56 atoms, 20 k-points, cell with vacuum) on 16 vCPUs, summing to 2.4 h.", "r²SCAN relaxation in a fixed cell (56 atoms, 14 k-points, spin-polarised, cell with vacuum, 7 steps): 4.2 h on 32 vCPUs (Intel Xeon).", "r²SCAN relaxation in a fixed cell, with its SCF unconverged, 2 runs (56 atoms, 14 k-points, spin-polarised, cell with vacuum): 77 min and 2.9 h (4 steps) on 32 vCPUs.", "r²SCAN relaxation in a fixed cell, out of memory (56 atoms, 14 k-points, spin-polarised, cell with vacuum): 3 s on 32 vCPUs (AMD EPYC).", "Together these used 326 vCPU-hours.", "These runs were for 6 cuts of its faces together."]}}